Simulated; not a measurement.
{"formula": "Ag2Zn6Ga3", "space_group": "P-1", "property": "orbital make-up of the electronic states", "method": {"name": "r²SCAN, with Löwdin's projections of the states", "program": "our DFT code", "known_error": "In our tests on 61 crystals, our DFT code and VASP agreed within 0.05 eV on a centre and 1 point on a share nine times in ten, but another choice of orbitals often changes a share by 10 to 60% of itself, and typically moves a centre by 0.1 eV, or by 0.3 for an early metal's d and 0.7 for a metal's p."}, "notes": ["Our DFT code projects the states on free atoms' orbitals, made orthogonal by Löwdin's method, and our own script averages over energy, so counts and shares are approximate.", "A shell's centre is the mean energy of the middle 80% of its filled states, over all its element's atoms, and its marks are the means around their 10% and 90% points. Its count includes its share of the bonds, so a formally empty shell has one too.", "In our tests against measurement (in arXiv:1505.05245 and arXiv:2007.11150), r²SCAN put the d states of Zn and Cd 1.6 to 3.2 eV too high.", "Energies are from the Fermi level, and states are counted down to −12 eV, or −17 for Zn 3d, Ga 4s and Ga 4p. A shell may have gaps between its marks, so its centre is a mean and needn't be a level. Weight in a distant band can pull a mark far out, and the centre too.", "Densities of states are of both spins, and are converged to about 5%, except beside narrow peaks and in dips. Those at the Fermi level are averaged over about 0.1 eV, so beside a steep edge they take in its tail."], "caution": "Some of these results are doubtful; see the notes after them.", "values": {"filled_shells": {"Ag 4d": {"electrons_per_atom": 9.8, "centre_eV": -5.66, "lower_mark_eV": -6.9, "upper_mark_eV": -4.5}, "Zn 3d": {"electrons_per_atom": 10.0, "centre_eV": -7.89, "lower_mark_eV": -8.4, "upper_mark_eV": -7.3}, "Ga 4s": {"electrons_per_atom": 1.5, "centre_eV": -6.45, "lower_mark_eV": -10.1, "upper_mark_eV": -1.7}, "Ga 4p": {"electrons_per_atom": 2.9, "centre_eV": -3.91, "lower_mark_eV": -8.4, "upper_mark_eV": -0.8}}, "states_at_the_fermi_level_per_eV_per_atom": 0.24, "mean_states_per_eV_per_atom_in_ranges_from_the_fermi_level": {"−1.5 to 0 eV": 0.28, "−0.3 to 0 eV": 0.25, "0 to 0.3 eV": 0.24, "0 to 1.5 eV": 0.28}, "shares_at_the_fermi_level_percent": {"Ga 4p": 36, "Ga 4s": 9, "Ag 4d": 4, "Zn 3d": 2, "the rest": 49}, "states_at_the_fermi_level_per_eV_per_atom_of_its_element": {"Ag 4d": 0.05, "Zn 3d": 0.008, "Ga 4s": 0.081, "Ga 4p": 0.33}}, "structure": {"cell": {"a": 5.354, "b": 6.053, "c": 6.148, "alpha": 106.66, "beta": 105.95, "gamma": 102.46}, "sites": [["Ag", "2i", 0.276, 0.4548, 0.0912], ["Zn", "2i", 0.1838, 0.6369, 0.7268], ["Zn", "2i", 0.3459, 0.2766, 0.4623], ["Zn", "2i", 0.4464, 0.0884, 0.8269], ["Ga", "1a", 0, 0, 0], ["Ga", "2i", 0.1239, 0.8136, 0.3726]], "relaxed_in": "r²SCAN", "starting_structure": "a calculated one from the Alexandria database"}, "ground_state": {"method": "r²SCAN", "program": "our DFT code", "energy_above_hull_meV_per_atom": 73, "magnetic_order": "none"}, "notes_on_the_results": {"notes": ["Within 1.5 eV of the Fermi level the density of states, per eV and atom and averaged over about 0.1 eV, is highest (0.31) at −1.35 eV. Within 1.5 eV of the Fermi level it is lowest (0.24) at +0.15 eV.", "The rest of the states lies in shells that aren't named, such as most elements' outer s, or in no orbital, as between the atoms. At the Fermi level it is so large that the named shells are a poor description. Most metals' empty p shells aren't projected on, so their neighbours' counts and shares take in part of that weight."]}, "run_times": {"this_property": ["Our DFT code, r²SCAN single point with density of states (11 atoms, 7×7×7 k-mesh, 2,016-point k-mesh for the density of states): 91 s on 16 vCPUs (AMD EPYC)."]}}